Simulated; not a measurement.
{"formula": "ScPd2In2", "space_group": "R-3m", "property": "relaxed structure and formation energy", "method": {"name": "r²SCAN", "program": "dft", "known_error": "On alloys and other crystals with few anions or none in our tests, it missed measured formation enthalpies by 0.05 eV per atom and volumes by 1.5% on average. Its competing phases and elements may have used any of our builds. Put on one zero, their energies agreed within 0.13 meV per atom in nine of ten, but about one magnetic run in fifty ended in another state."}, "notes": ["A learned potential took the relaxation's first steps, and DFT finished it. No distortion of lower symmetry was looked for, except any that an order of spins or orbitals brings, so the crystal may be unstable against one.", "The hull is built from a list of measured and predicted phases of these elements, in the same method. Most of those were relaxed by a learned potential and then loosely by DFT, which in a few left the potential's cell as it was.", "In our tests the cohesive energies of 22 transition metals missed by 0.4 eV per atom on average, and a compound carries its elements' errors in proportion.", "The states at the Fermi level are averaged over about 0.1 eV.", "The formation energy is relative to hcp Sc (ferromagnetic in r²SCAN, unlike the real metal; the moments lower that metal by about 40 meV per Sc atom), fcc Pd (ferromagnetic in r²SCAN, unlike the real metal; the moments lower that metal by about 10 meV per Pd atom) and tetragonal In."], "caution": "Some of these results are doubtful; see the notes after them.", "structure": {"cell": {"a": 4.698, "c": 14.608}, "sites": [["Sc", "3a", 0, 0, 0], ["Pd", "6c", 0, 0, 0.4067], ["In", "6c", 0, 0, 0.218]], "relaxed_in": "r²SCAN", "before_relaxation": {"source": "a calculated one from the Alexandria database", "space_group": "R-3m", "cell": {"a": 4.735, "c": 14.726}, "sites": [["Sc", "3a", 0, 0, 0], ["Pd", "6c", 0, 0, 0.4061], ["In", "6c", 0, 0, 0.2178]]}}, "values": {"formation_energy_eV_per_atom": -0.656, "energy_above_hull_meV_per_atom": 94, "cohesive_energy_eV_per_atom": 4.06, "band_gap_eV": 0.0, "states_at_fermi_level_per_eV_per_atom": 0.32, "unenhanced_sommerfeld_coefficient_mJ_per_K2_per_mol_of_atoms": 0.76, "density_g_per_cm3": 8.7, "volume_Å3_per_atom": 18.61, "magnetic_order": "none", "dimensions_of_bonding": 3, "is_polar": false, "nearest_neighbours_Å": {"Pd–Pd": 2.73, "Pd–In": 2.76, "Sc–Pd": 2.92}, "neighbours": {"Sc": "6 Pd at 2.92 Å and 8 In (2 at 3.18 and 6 at 3.19 Å)", "Pd": "1 Pd at 2.73 Å, 4 In (1 at 2.76 and 3 at 2.78 Å) and 3 Sc at 2.92 Å", "In": "4 Pd (1 at 2.76 and 3 at 2.78 Å), 3 In at 3.10 Å and 4 Sc (1 at 3.18 and 3 at 3.19 Å)"}, "lowest_mixture_of_other_formulas": [{"formula": "ScPd2In", "space_group": "Fm-3m", "share_of_atoms": 0.48, "formation_energy_eV_per_atom": -0.882, "structure_is_from": "the Materials Project"}, {"formula": "ScPdIn2", "space_group": "I4mm", "share_of_atoms": 0.32, "formation_energy_eV_per_atom": -0.673, "structure_is_by_analogy": true}, {"formula": "Pd2In3", "space_group": "P-3m1", "share_of_atoms": 0.2, "formation_energy_eV_per_atom": -0.556, "structure_is_from": "the Materials Project"}], "energy_above_that_mixture_meV_per_atom": 94}, "notes_on_the_results": {"notes": ["Another structure of this formula, one from Alexandria in space group P-3m1, lies 87 meV per atom below the crystal. That structure has a formation energy of −0.744 eV per atom and 19.9 Å³ per atom, and is listed with 5 atoms in its primitive cell. On its own mesh of k-points, that structure's gap is zero in r²SCAN.", "No lower state came from starting with parallel or opposed spins."]}, "run_times": {"relaxation_and_ground_state": ["The learned potential PET-MAD, first guess at the structure, which DFT may not use (5 atoms): 12 s on 4 vCPUs (AMD EPYC).", "r²SCAN single point, 8 runs: from 9 s (5 atoms, 432 k-points, light settings) to 29 s (10 atoms, 256 k-points, spin-polarised, light settings) on 4 vCPUs (Intel Xeon), summing to 2.2 min.", "r²SCAN single point, 2 runs (10 atoms, spin-polarised, light settings): 7 s (216 k-points) and 14 s (256 k-points) on 16 vCPUs.", "r²SCAN relaxation (5 atoms, 448 k-points, 5 steps): 20 s on 4 vCPUs (Intel Xeon).", "r²SCAN single point with band energies (5 atoms, 675 k-points, bands at 278 k-points): 31 s on 4 vCPUs (Intel Xeon).", "Together these used 19 vCPU-minutes."]}}